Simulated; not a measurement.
{"material": "amorphous SiO₂/largely crystalline HfO₂ with an oxide layer of 75% Tc and 25% B", "family": "dipole layers between amorphous silica and largely crystalline hafnia", "design": {"dopant": "B", "codopant": "Tc", "share": 75}, "added_cations_1e14_per_cm2": {"B": 1.81, "Tc": 5.44}, "method": "Learned potentials made this structure. NEP89 quenched the two films, and PET-MAD relaxed them, and then, with every mass set to 25 u, melted the middle of the stack at 5000 K, held it at 3200 K for 4.5 ps, cooled it to 1400 K in 9 ps and then to 100 K, and relaxed it. r²SCAN at 500 eV (PAW, Γ point, dipole correction) then relaxed it for up to 12 steps, towards 0.12 eV/Å. Atoms tagged 0 stayed where the potentials put them, and those tagged 2 moved as one body. The undoped stacks' and crystalline oxides' values were calculated beforehand in the DFT code, with the same PAW files. A threshold shift is the vacuum step of a blank, which is the same stack with a layer of HfO₂, less this stack's. In trials with Tc alone, no chain of bonds joined the silica to the hafnia in 8 of 11 cells. The shift of such a cell is that of two separate faces with the oxide between them, and not of a bonded gate stack.", "check_against_measurements": "This method missed its check: for six elements, differences between mean shifts were 0.32 V off, where 0.25 was allowed and predicting no change gives 0.44. That supports a large change's direction, and not its size. The other quantities are unchecked. No measured shift was compared for B. No measured shift was compared for Tc.", "limits": "There is no silicon channel, gate metal or fixed charge, and the layer was put at the interface by hand. The potentials have no explicit long-range electrostatics. PET-MAD's energies favour large dipoles more than r²SCAN's do, so it probably exaggerates differences between layers. The slab's free faces can set its gap. The melt's height is fixed by an assumed volume for each oxide, which the added thickness mostly repeats.", "note": "This is one small glass. Its step scatters from glass to glass by 0.6 to 1.2 V, depending on the layer, so only the mean of many is a prediction. A state's shares are as the DFT code divides it among the atoms, and another division would give other shares.", "zero_of_the_shifts": "The blank only adds HfO₂ to HfO₂, which should shift nothing, yet its vacuum step lies 0.26 ± 0.05 V from that of the stack with no layer, for an unknown cause. So the zero of these shifts is unsure by about that much, and those from the blank were mostly more negative than the measured ones.", "r2SCAN": {"vacuum_step_hafnia_less_silica_eV": -0.661, "slab_gap_eV": 1.063, "highest_filled_state_shares": {"O": 0.95, "Si": 0.0, "Hf": 0.05, "Tc": 0.0, "B": 0.0}, "lowest_empty_state_shares": {"O": 0.48, "Si": 0.01, "Hf": 0.0, "Tc": 0.5, "B": 0.01}, "threshold_shift_V": -0.924, "largest_force_left_eV_per_angstrom": 1.133, "dopants": {"B": {"effective_coordination_number": 2.96, "oxygen_bond_angstrom": 1.368, "share_of_its_oxygens_on_Si": 0.33, "share_of_its_oxygens_on_Hf": 0.0}, "Tc": {"effective_coordination_number": 3.93, "oxygen_bond_angstrom": 1.737, "share_of_its_oxygens_on_Si": 0.15, "share_of_its_oxygens_on_Hf": 0.3}}, "Si_O_Si_bridges": 45, "oxygens_on_one_Si": 6, "O_O_bonds": 0}, "structure_from_the_learned_potentials": {"cell_angstrom": [10.5, 10.5, 31.0], "elements": "O O Si O O O O Si O O O Si O O O Si O Si Si O O O O O O O Si O Si Si O O O Si O O Si O Si O Si O O O O Si O O Si O Si O O O O Si O O Si O O Si Si O O Si Si O Si Si O O O Hf O Hf O Hf Hf Hf Hf Hf O O O O O Hf O O O O O O O Hf O Hf O Hf O Hf O O Hf O Hf O Hf O O O Hf O O O O Hf O O O O O Hf O Hf Hf O O O Hf O Hf O O O O Hf O Hf O O O O Tc O Tc O O Tc O Tc O O B O B O O O O O O O O O O O O Tc O O O O Tc O", "tags": "01110110011110011111010011011001010100000110011000001100011110110000110111122212122222121112121122212221112212111122212212121121121111112222212111111111111111111111111111111111", "positions_angstrom": [[8.967, 6.445, 8.087], [0.141, 0.5, 13.767], [0.958, 2.131, 10.904], [5.171, 6.795, 9.565], [9.405, 0.626, 7.973], [1.956, 2.66, 16.016], [9.215, 4.874, 10.202], [9.169, 3.607, 6.218], [5.308, 5.463, 5.26], [6.478, 2.616, 15.45], [8.636, 4.665, 12.728], [6.323, 6.567, 10.689], [3.327, 7.776, 11.361], [7.286, 8.563, 7.851], [1.901, 3.538, 7.5], [1.563, 0.293, 13.035], [8.607, 0.22, 10.504], [2.044, 4.328, 8.884], [9.735, 10.473, 9.403], [2.638, 9.436, 9.461], [4.008, 9.13, 7.34], [3.597, 4.776, 9.101], [6.119, 5.39, 7.692], [0.86, 5.498, 8.761], [3.88, 0.052, 11.342], [8.127, 0.972, 12.951], [3.455, 10.267, 8.336], [7.777, 2.746, 11.033], [2.85, 9.286, 11.047], [6.698, 5.622, 6.14], [3.082, 10.198, 5.178], [0.498, 0.856, 9.983], [2.336, 0.606, 7.512], [9.087, 0.596, 14.206], [7.866, 4.524, 5.793], [2.744, 10.434, 14.07], [9.377, 0.523, 6.346], [7.292, 7.122, 5.785], [1.704, 3.716, 5.898], [3.676, 7.601, 5.044], [1.979, 0.696, 5.917], [1.525, 9.56, 11.953], [5.846, 7.315, 12.039], [3.804, 6.419, 7.224], [4.608, 0.813, 8.858], [5.119, 4.099, 11.954], [6.221, 0.738, 11.033], [8.884, 2.026, 5.894], [8.414, 7.812, 8.762], [9.402, 3.874, 7.803], [4.685, 5.792, 8.415], [0.396, 0.261, 5.769], [1.725, 3.256, 10.048], [1.852, 1.633, 12.147], [2.661, 4.949, 5.335], [9.754, 5.168, 8.708], [0.123, 4.007, 5.536], [10.226, 2.894, 11.632], [7.702, 1.162, 11.416], [4.122, 5.395, 12.4], [7.681, 7.255, 10.135], [7.172, 8.71, 6.217], [8.936, 3.801, 11.35], [4.59, 2.788, 11.012], [8.358, 9.813, 5.848], [4.127, 9.036, 5.723], [3.829, 6.07, 5.641], [2.122, 2.226, 5.341], [4.284, 7.073, 12.491], [4.77, 1.194, 10.54], [5.762, 9.239, 5.551], [9.648, 8.84, 9.144], [0.328, 7.001, 22.075], [7.574, 3.261, 20.381], [7.32, 2.926, 18.199], [3.883, 9.422, 24.421], [0.382, 5.541, 25.901], [2.13, 1.585, 25.524], [3.887, 8.354, 20.567], [7.379, 4.178, 24.431], [5.636, 5.71, 21.778], [2.132, 6.838, 25.529], [9.121, 5.588, 23.949], [7.383, 7.986, 25.956], [9.119, 0.337, 23.938], [0.381, 7.983, 25.951], [3.91, 6.943, 22.066], [0.381, 4.175, 24.426], [0.412, 9.721, 22.281], [9.17, 4.499, 20.282], [7.372, 9.683, 22.306], [5.634, 8.307, 24.14], [5.682, 4.078, 20.384], [2.13, 5.587, 23.945], [4.789, 6.349, 16.46], [0.45, 8.467, 20.637], [7.379, 2.733, 25.953], [7.381, 9.424, 24.421], [9.128, 3.061, 24.137], [9.141, 5.818, 21.829], [9.13, 8.308, 24.137], [0.38, 9.423, 24.422], [7.376, 0.291, 25.895], [7.19, 1.681, 21.61], [7.332, 8.388, 20.625], [6.35, 0.558, 17.106], [9.127, 1.587, 25.523], [5.629, 3.061, 24.139], [2.163, 0.616, 21.762], [5.632, 5.59, 23.947], [9.203, 1.968, 20.231], [1.977, 4.518, 20.367], [0.356, 3.158, 20.614], [2.115, 7.246, 20.333], [3.882, 0.288, 25.894], [2.133, 3.058, 24.134], [0.381, 2.731, 25.946], [9.123, 0.583, 21.766], [5.628, 0.338, 23.935], [3.882, 7.982, 25.951], [3.56, 2.726, 18.287], [2.131, 8.308, 24.137], [9.14, 7.17, 20.136], [5.633, 6.837, 25.534], [8.824, 0.852, 17.669], [3.677, 3.399, 20.308], [5.629, 1.584, 25.524], [7.448, 4.407, 22.229], [4.12, 1.729, 21.508], [0.373, 0.29, 25.894], [5.608, 0.44, 21.859], [5.648, 9.675, 20.323], [2.115, 5.874, 21.845], [9.125, 9.639, 20.416], [2.145, 9.717, 20.357], [0.323, 4.44, 22.304], [7.378, 5.541, 25.911], [9.13, 6.838, 25.533], [3.878, 2.73, 25.953], [3.881, 4.174, 24.428], [2.128, 0.335, 23.941], [2.043, 2.017, 20.279], [3.881, 5.54, 25.903], [3.838, 4.442, 22.209], [4.578, 9.896, 14.276], [6.275, 4.944, 11.075], [7.562, 1.692, 16.937], [2.123, 6.335, 17.086], [8.695, 9.584, 14.675], [9.157, 7.418, 18.091], [0.16, 8.232, 18.456], [3.678, 6.515, 17.718], [4.752, 9.544, 15.886], [1.735, 0.595, 17.726], [8.936, 8.327, 15.021], [5.66, 3.416, 13.335], [5.721, 2.437, 14.349], [10.478, 5.064, 14.87], [4.015, 8.011, 13.792], [9.14, 7.876, 16.266], [3.971, 5.276, 18.888], [3.876, 8.115, 18.449], [9.186, 5.761, 17.891], [8.973, 7.331, 14.003], [0.372, 1.705, 22.086], [0.607, 3.105, 18.375], [4.952, 1.273, 14.223], [7.604, 8.165, 18.446], [3.868, 9.706, 22.287], [1.959, 2.255, 17.645], [7.422, 6.94, 22.062], [8.807, 1.662, 15.364], [5.668, 7.135, 20.319], [6.034, 9.576, 13.513], [8.99, 5.522, 14.29], [7.828, 5.159, 15.414]]}, "structure_after_r2SCAN": {"cell_angstrom": [10.5, 10.5, 31.0], "elements": "O O Si O O O O Si O O O Si O O O Si O Si Si O O O O O O O Si O Si Si O O O Si O O Si O Si O Si O O O O Si O O Si O Si O O O O Si O O Si O O Si Si O O Si Si O Si Si O O O Hf O Hf O Hf Hf Hf Hf Hf O O O O O Hf O O O O O O O Hf O Hf O Hf O Hf O O Hf O Hf O Hf O O O Hf O O O O Hf O O O O O Hf O Hf Hf O O O Hf O Hf O O O O Hf O Hf O O O O Tc O Tc O O Tc O Tc O O B O B O O O O O O O O O O O O Tc O O O O Tc O", "tags": "01110110011110011111010011011001010100000110011000001100011110110000110111122212122222121112121122212221112212111122212212121121121111112222212111111111111111111111111111111111", "positions_angstrom": [[8.967, 6.445, 8.087], [0.15, 0.406, 13.731], [0.952, 2.122, 10.919], [5.166, 6.84, 9.523], [9.405, 0.626, 7.973], [2.0, 2.695, 15.421], [9.223, 4.858, 10.196], [9.169, 3.607, 6.218], [5.308, 5.463, 5.26], [6.594, 2.569, 15.114], [8.585, 4.656, 12.682], [6.312, 6.554, 10.641], [3.318, 7.746, 11.28], [7.286, 8.563, 7.851], [1.901, 3.538, 7.5], [1.576, 0.243, 13.014], [8.529, 0.168, 10.439], [2.037, 4.325, 8.887], [9.715, 10.458, 9.396], [2.606, 9.441, 9.432], [4.008, 9.13, 7.34], [3.588, 4.788, 9.107], [6.119, 5.39, 7.692], [0.86, 5.498, 8.761], [3.874, 0.011, 11.318], [8.149, 0.913, 12.901], [3.455, 10.267, 8.336], [7.814, 2.712, 10.99], [2.834, 9.257, 11.008], [6.698, 5.622, 6.14], [3.082, 10.198, 5.178], [0.449, 0.847, 10.019], [2.336, 0.606, 7.512], [9.094, 0.492, 14.15], [7.866, 4.524, 5.793], [2.766, 10.367, 14.042], [9.377, 0.523, 6.346], [7.292, 7.122, 5.785], [1.704, 3.716, 5.898], [3.676, 7.601, 5.044], [1.979, 0.696, 5.917], [1.524, 9.518, 11.927], [5.824, 7.243, 12.014], [3.804, 6.419, 7.224], [4.608, 0.813, 8.858], [5.048, 4.086, 11.813], [6.186, 0.778, 11.059], [8.884, 2.026, 5.894], [8.414, 7.812, 8.762], [9.402, 3.874, 7.803], [4.685, 5.792, 8.415], [0.396, 0.261, 5.769], [1.704, 3.238, 10.035], [1.862, 1.592, 12.137], [2.661, 4.949, 5.335], [9.754, 5.168, 8.708], [0.123, 4.007, 5.536], [10.249, 2.904, 11.668], [7.692, 1.137, 11.385], [4.058, 5.362, 12.288], [7.676, 7.253, 10.125], [7.172, 8.71, 6.217], [8.952, 3.779, 11.337], [4.508, 2.776, 10.896], [8.358, 9.813, 5.848], [4.127, 9.036, 5.723], [3.829, 6.07, 5.641], [2.122, 2.226, 5.341], [4.25, 7.026, 12.416], [4.745, 1.18, 10.52], [5.762, 9.239, 5.551], [9.66, 8.826, 9.132], [0.434, 6.983, 21.497], [7.697, 3.231, 19.934], [7.49, 3.003, 17.824], [4.008, 9.38, 23.872], [0.506, 5.499, 25.352], [2.255, 1.544, 24.975], [4.001, 8.307, 20.015], [7.503, 4.136, 23.882], [5.745, 5.678, 21.234], [2.256, 6.796, 24.98], [9.246, 5.546, 23.4], [7.508, 7.944, 25.406], [9.243, 0.296, 23.388], [0.505, 7.942, 25.402], [4.025, 6.91, 21.517], [0.505, 4.133, 23.877], [0.547, 9.669, 21.709], [9.297, 4.471, 19.776], [7.493, 9.628, 21.74], [5.758, 8.266, 23.591], [5.804, 4.049, 19.874], [2.254, 5.545, 23.396], [5.294, 6.372, 16.042], [0.596, 8.455, 20.058], [7.503, 2.691, 25.404], [7.505, 9.382, 23.872], [9.252, 3.02, 23.588], [9.273, 5.77, 21.326], [9.254, 8.266, 23.588], [0.504, 9.381, 23.873], [7.5, 0.249, 25.346], [7.316, 1.625, 21.112], [7.415, 8.37, 20.064], [5.813, 0.986, 16.966], [9.251, 1.545, 24.974], [5.754, 3.019, 23.59], [2.299, 0.578, 21.211], [5.757, 5.548, 23.398], [9.324, 1.926, 19.732], [2.1, 4.485, 19.808], [0.487, 3.105, 20.078], [2.231, 7.209, 19.778], [4.007, 0.246, 25.345], [2.257, 3.016, 23.585], [0.506, 2.689, 25.397], [9.254, 0.52, 21.218], [5.752, 0.296, 23.386], [4.006, 7.941, 25.402], [3.603, 2.731, 17.702], [2.256, 8.266, 23.588], [9.273, 7.081, 19.566], [5.757, 6.795, 24.984], [8.272, 0.414, 17.498], [3.8, 3.37, 19.742], [5.753, 1.542, 24.975], [7.572, 4.38, 21.717], [4.264, 1.691, 20.935], [0.497, 0.248, 25.345], [5.724, 0.4, 21.321], [5.77, 9.634, 19.77], [2.228, 5.831, 21.293], [9.25, 9.553, 19.855], [2.261, 9.69, 19.786], [0.463, 4.406, 21.761], [7.502, 5.499, 25.362], [9.254, 6.796, 24.984], [4.002, 2.688, 25.404], [4.005, 4.133, 23.879], [2.252, 0.294, 23.392], [2.178, 1.985, 19.743], [4.005, 5.498, 25.354], [3.944, 4.41, 21.645], [4.604, 9.824, 14.124], [6.215, 4.916, 10.943], [7.365, 1.622, 16.72], [2.563, 6.253, 16.22], [8.68, 9.475, 14.587], [9.232, 7.205, 17.683], [0.243, 8.07, 17.764], [3.982, 6.468, 17.103], [4.955, 9.487, 15.706], [1.816, 0.584, 17.09], [8.822, 8.159, 14.574], [5.604, 3.377, 13.153], [5.719, 2.368, 14.111], [10.335, 5.106, 14.79], [3.982, 7.975, 13.713], [9.044, 7.335, 15.646], [4.109, 5.239, 18.317], [3.982, 8.049, 17.898], [9.37, 5.552, 17.431], [8.733, 7.324, 13.453], [0.507, 1.648, 21.546], [0.69, 3.06, 17.84], [4.957, 1.208, 14.043], [7.67, 7.97, 17.856], [3.988, 9.665, 21.726], [2.021, 2.249, 17.04], [7.554, 6.91, 21.475], [8.825, 1.499, 15.351], [5.773, 7.092, 19.769], [6.002, 9.522, 13.256], [8.872, 5.602, 14.201], [7.667, 5.122, 15.224]]}, "run_times": ["melt and quench of 2 cells with the learned potential PET-MAD, 64 runs (176 atoms): 3,810 to 7,221 s each on 4 vCPUs (AMD EPYC).", "r²SCAN relaxation, 127 runs (176 atoms): 197 to 989 s each on 16 vCPUs (AMD EPYC, Intel Xeon).", "HSE06 single point, 3 runs (176 atoms): 1,290 to 1,454 s each on 16 vCPUs (AMD EPYC, Intel Xeon)."]}